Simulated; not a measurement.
{"material": "amorphous SiO₂/largely crystalline HfO₂ with an oxide layer of 50% Ca and 50% Po", "family": "dipole layers between amorphous silica and largely crystalline hafnia", "design": {"dopant": "Ca", "codopant": "Po", "share": 50}, "added_cations_1e14_per_cm2": {"Ca": 3.63, "Po": 3.63}, "method": "Learned potentials made this structure. NEP89 quenched the two films, and PET-MAD relaxed them, and then, with every mass set to 25 u, melted the middle of the stack at 5000 K, held it at 3200 K for 4.5 ps, cooled it to 1400 K in 9 ps and then to 100 K, and relaxed it. r²SCAN at 500 eV (PAW, Γ point, dipole correction) then relaxed it for up to 12 steps, towards 0.12 eV/Å. Atoms tagged 0 stayed where the potentials put them, and those tagged 2 moved as one body. The undoped stacks' and crystalline oxides' values were calculated beforehand in the DFT code, with the same PAW files. A threshold shift is the vacuum step of a blank, which is the same stack with a layer of HfO₂, less this stack's.", "check_against_measurements": "This method missed its check: for six elements, differences between mean shifts were 0.32 V off, where 0.25 was allowed and predicting no change gives 0.44. That supports a large change's direction, and not its size. The other quantities are unchecked. No measured shift was compared for Ca. No measured shift was compared for Po.", "limits": "There is no silicon channel, gate metal or fixed charge, and the layer was put at the interface by hand. The potentials have no explicit long-range electrostatics. PET-MAD's energies favour large dipoles more than r²SCAN's do, so it probably exaggerates differences between layers. The slab's free faces can set its gap. The melt's height is fixed by an assumed volume for each oxide, which the added thickness mostly repeats.", "note": "This is one small glass. Its step scatters from glass to glass by 0.6 to 1.2 V, depending on the layer, so only the mean of many is a prediction. A state's shares are as the DFT code divides it among the atoms, and another division would give other shares.", "zero_of_the_shifts": "The blank only adds HfO₂ to HfO₂, which should shift nothing, yet its vacuum step lies 0.26 ± 0.05 V from that of the stack with no layer, for an unknown cause. So the zero of these shifts is unsure by about that much, and those from the blank were mostly more negative than the measured ones.", "threshold_shift_of_all_cells_V": {"mean": -0.968, "standard_error": 0.074, "cells": 127, "mean_from_the_stack_with_no_layer": -0.707}, "r2SCAN": {"vacuum_step_hafnia_less_silica_eV": -0.521, "slab_gap_eV": 2.705, "highest_filled_state_shares": {"O": 0.95, "Si": 0.0, "Hf": 0.05, "Po": 0.0, "Ca": 0.0}, "lowest_empty_state_shares": {"O": 0.51, "Si": 0.03, "Hf": 0.07, "Po": 0.39, "Ca": 0.01}, "threshold_shift_V": -1.097, "largest_force_left_eV_per_angstrom": 0.066, "dopants": {"Ca": {"effective_coordination_number": 4.67, "oxygen_bond_angstrom": 2.307, "share_of_its_oxygens_on_Si": 0.53, "share_of_its_oxygens_on_Hf": 0.59}, "Po": {"effective_coordination_number": 3.58, "oxygen_bond_angstrom": 2.066, "share_of_its_oxygens_on_Si": 0.33, "share_of_its_oxygens_on_Hf": 0.73}}, "Si_O_Si_bridges": 41, "oxygens_on_one_Si": 14, "O_O_bonds": 0}, "structure_from_the_learned_potentials": {"cell_angstrom": [10.5, 10.5, 29.0], "elements": "O O O O Si O Si O O O O O Si O O Si Si Si O Si Si O O O Si O Si O O Si O O O Si O O O O O Si Si O O Si O O O O O Si Si O O O O O O Si Si O Si O O O Si Si O O Si O O Si O O Hf Hf O O O O O O O O O Hf Hf O Hf O Hf Hf Hf Hf O O Hf O Hf O O O O O O O O Hf Hf O Hf Hf Hf O O O Hf O O O O O O Hf O Hf O O O O O O Hf Hf O O O Hf O O O O Hf Hf Po O O O Ca O O O O O O Ca O Po O Ca Po O Po Ca", "tags": "10110000110111101011100100001110110111110001000101110100000011100101001011211212112221121211122221221211121222221122222121121111121221211112221211111111111111111111", "positions_angstrom": [[2.723, 7.784, 10.31], [8.443, 6.073, 7.879], [9.343, 6.785, 13.754], [4.216, 9.8, 10.817], [9.724, 2.888, 8.36], [2.887, 0.908, 8.065], [4.263, 3.494, 7.032], [10.034, 6.24, 5.869], [0.636, 9.533, 10.164], [4.133, 7.909, 12.585], [4.219, 4.968, 6.366], [9.604, 6.693, 10.248], [3.743, 1.733, 9.16], [4.827, 5.727, 13.693], [2.075, 5.25, 10.183], [7.697, 0.242, 5.89], [2.391, 2.029, 12.003], [8.454, 5.959, 6.246], [8.394, 2.832, 12.426], [5.039, 6.58, 12.302], [5.961, 3.313, 16.387], [3.634, 6.554, 8.227], [2.22, 6.694, 6.063], [0.972, 1.158, 12.011], [1.938, 1.7, 6.978], [7.77, 4.581, 5.655], [6.352, 8.117, 6.149], [4.83, 7.526, 6.005], [9.6, 3.359, 15.636], [5.579, 0.088, 10.546], [2.029, 9.38, 12.311], [3.028, 2.708, 6.276], [8.901, 8.845, 9.058], [8.988, 5.567, 9.349], [8.655, 2.882, 7.173], [9.186, 2.227, 9.804], [6.61, 6.914, 12.196], [5.228, 3.489, 17.891], [2.965, 1.829, 10.54], [8.963, 3.414, 10.96], [7.491, 9.409, 8.533], [9.236, 10.458, 5.446], [0.541, 7.594, 7.964], [0.657, 10.017, 11.726], [6.641, 9.567, 5.417], [3.904, 3.24, 8.625], [10.012, 4.357, 8.995], [6.776, 9.645, 9.978], [6.643, 8.289, 7.732], [3.262, 6.336, 9.829], [0.433, 6.433, 13.983], [8.001, 4.598, 10.347], [7.672, 0.173, 7.524], [1.194, 6.148, 12.53], [0.144, 10.117, 7.731], [0.609, 8.67, 5.562], [5.844, 3.1, 6.861], [0.024, 8.908, 8.812], [0.727, 7.261, 6.363], [7.322, 1.73, 5.338], [1.322, 4.844, 11.573], [3.418, 1.431, 13.11], [4.5, 5.964, 10.85], [1.306, 0.767, 5.806], [0.179, 10.134, 6.101], [3.256, 8.71, 11.517], [0.671, 2.4, 7.779], [10.38, 4.069, 11.5], [3.73, 6.478, 6.63], [7.495, 7.1, 5.603], [5.222, 1.119, 9.35], [7.357, 3.101, 6.244], [8.248, 3.428, 18.619], [4.801, 6.535, 17.816], [7.344, 7.086, 23.234], [0.554, 3.586, 19.448], [2.517, 3.184, 18.484], [8.492, 1.836, 23.662], [5.505, 0.016, 14.492], [8.818, 3.587, 21.849], [7.248, 2.392, 16.336], [0.22, 5.058, 17.78], [3.242, 5.332, 23.66], [0.844, 3.583, 21.656], [0.805, 8.835, 23.615], [0.49, 6.937, 19.372], [9.002, 1.476, 17.015], [8.493, 8.834, 23.662], [6.436, 3.645, 19.609], [6.092, 3.588, 21.65], [4.614, 6.38, 15.723], [3.533, 1.78, 17.266], [1.22, 3.898, 16.331], [7.344, 3.586, 23.236], [3.248, 8.839, 23.659], [6.051, 8.837, 23.604], [4.684, 8.838, 22.129], [0.747, 5.04, 14.757], [9.935, 8.836, 22.14], [3.247, 1.836, 23.658], [7.424, 8.81, 20.033], [3.563, 3.586, 21.841], [10.16, 8.753, 19.906], [1.664, 7.934, 18.003], [4.767, 8.877, 20.002], [3.568, 7.087, 21.849], [9.976, 5.268, 20.072], [4.683, 1.838, 22.129], [7.347, 0.085, 23.236], [0.803, 1.838, 23.617], [9.935, 1.837, 22.141], [2.097, 3.585, 23.239], [6.059, 10.449, 19.424], [7.847, 0.58, 18.606], [8.816, 7.089, 21.844], [6.047, 5.337, 23.606], [2.097, 7.086, 23.24], [6.094, 7.085, 21.648], [0.846, 7.089, 21.655], [4.99, 5.189, 20.022], [3.567, 0.089, 21.842], [2.193, 2.246, 15.86], [5.15, 0.354, 17.524], [2.102, 0.086, 23.241], [2.541, 0.15, 17.776], [3.578, 5.061, 18.499], [9.465, 0.914, 14.896], [10.258, 1.924, 20.1], [5.412, 1.864, 19.955], [0.799, 5.34, 23.608], [0.947, 7.737, 14.825], [8.489, 5.339, 23.659], [4.681, 5.336, 22.131], [8.581, 9.114, 18.344], [6.051, 1.839, 23.603], [3.85, 8.35, 15.976], [0.143, 2.508, 17.667], [5.998, 7.325, 19.473], [6.495, 8.579, 17.931], [8.82, 0.086, 21.85], [0.846, 0.085, 21.66], [6.095, 0.085, 21.649], [5.964, 9.415, 16.144], [9.931, 5.339, 22.135], [8.588, 5.252, 17.53], [3.024, 5.102, 16.498], [6.172, 4.826, 15.852], [2.169, 3.606, 12.296], [7.297, 5.919, 14.067], [6.13, 0.813, 11.855], [9.305, 7.191, 18.008], [7.236, 5.659, 19.046], [6.223, 7.532, 15.35], [9.82, 9.59, 12.467], [10.107, 10.233, 17.474], [9.47, 9.111, 14.682], [7.916, 9.757, 16.233], [10.019, 2.52, 13.832], [2.072, 5.626, 19.57], [0.902, 0.113, 19.372], [1.983, 9.079, 16.416], [4.744, 2.511, 15.647], [5.388, 1.733, 13.582], [8.438, 8.012, 11.467]]}, "structure_after_r2SCAN": {"cell_angstrom": [10.5, 10.5, 29.0], "elements": "O O O O Si O Si O O O O O Si O O Si Si Si O Si Si O O O Si O Si O O Si O O O Si O O O O O Si Si O O Si O O O O O Si Si O O O O O O Si Si O Si O O O Si Si O O Si O O Si O O Hf Hf O O O O O O O O O Hf Hf O Hf O Hf Hf Hf Hf O O Hf O Hf O O O O O O O O Hf Hf O Hf Hf Hf O O O Hf O O O O O O Hf O Hf O O O O O O Hf Hf O O O Hf O O O O Hf Hf Po O O O Ca O O O O O O Ca O Po O Ca Po O Po Ca", "tags": "10110000110111101011100100001110110111110001000101110100000011100101001011211212112221121211122221221211121222221122222121121111121221211112221211111111111111111111", "positions_angstrom": [[2.756, 7.748, 10.313], [8.443, 6.073, 7.879], [9.323, 6.741, 13.595], [4.273, 9.746, 10.928], [9.724, 2.888, 8.36], [2.887, 0.908, 8.065], [4.263, 3.494, 7.032], [10.034, 6.24, 5.869], [0.675, 9.512, 10.151], [4.126, 7.744, 12.59], [4.219, 4.968, 6.366], [9.589, 6.682, 10.243], [3.758, 1.722, 9.144], [4.872, 5.494, 13.548], [2.059, 5.207, 10.117], [7.697, 0.242, 5.89], [2.431, 1.995, 11.99], [8.454, 5.959, 6.246], [8.337, 2.847, 12.392], [5.058, 6.446, 12.228], [5.926, 3.098, 16.224], [3.634, 6.554, 8.227], [2.22, 6.694, 6.063], [1.027, 1.108, 11.998], [1.938, 1.7, 6.978], [7.77, 4.581, 5.655], [6.352, 8.117, 6.149], [4.83, 7.526, 6.005], [9.41, 3.42, 15.436], [5.589, 0.059, 10.529], [2.046, 9.301, 12.327], [3.028, 2.708, 6.276], [8.906, 8.853, 9.058], [8.976, 5.561, 9.342], [8.655, 2.882, 7.173], [9.176, 2.219, 9.789], [6.616, 6.819, 12.12], [5.173, 3.267, 17.708], [3.001, 1.795, 10.525], [8.932, 3.406, 10.935], [7.491, 9.409, 8.533], [9.236, 10.458, 5.446], [0.541, 7.594, 7.964], [0.702, 9.981, 11.717], [6.641, 9.567, 5.417], [3.904, 3.24, 8.625], [10.012, 4.357, 8.995], [6.771, 9.598, 9.972], [6.643, 8.289, 7.732], [3.252, 6.296, 9.804], [0.397, 6.362, 13.841], [7.976, 4.584, 10.307], [7.672, 0.173, 7.524], [1.207, 6.132, 12.416], [0.144, 10.117, 7.731], [0.609, 8.67, 5.562], [5.844, 3.1, 6.861], [0.024, 8.908, 8.812], [0.727, 7.261, 6.363], [7.322, 1.73, 5.338], [1.311, 4.792, 11.508], [3.492, 1.422, 13.062], [4.504, 5.875, 10.775], [1.306, 0.767, 5.806], [0.179, 10.134, 6.101], [3.289, 8.631, 11.553], [0.671, 2.4, 7.779], [10.354, 4.041, 11.484], [3.73, 6.478, 6.63], [7.495, 7.1, 5.603], [5.202, 1.03, 9.293], [7.357, 3.101, 6.244], [8.062, 3.117, 18.267], [4.81, 6.291, 17.641], [7.299, 6.864, 23.035], [0.594, 3.415, 19.273], [2.52, 2.974, 18.334], [8.447, 1.614, 23.463], [5.508, -0.168, 14.293], [8.773, 3.365, 21.65], [7.128, 2.077, 16.004], [0.23, 4.978, 17.585], [3.197, 5.11, 23.46], [0.799, 3.361, 21.457], [0.76, 8.613, 23.415], [0.442, 6.734, 19.189], [8.89, 1.403, 16.986], [8.448, 8.612, 23.463], [6.357, 3.402, 19.423], [6.048, 3.366, 21.45], [4.64, 6.172, 15.574], [3.47, 1.603, 17.074], [1.18, 3.816, 16.132], [7.3, 3.364, 23.036], [3.203, 8.618, 23.459], [6.007, 8.615, 23.404], [4.639, 8.616, 21.93], [0.698, 4.937, 14.556], [9.891, 8.614, 21.941], [3.202, 1.614, 23.459], [7.377, 8.593, 19.843], [3.518, 3.364, 21.642], [10.124, 8.548, 19.706], [1.691, 7.694, 17.866], [4.706, 8.625, 19.806], [3.523, 6.865, 21.65], [9.9, 5.038, 19.838], [4.638, 1.616, 21.929], [7.302, -0.137, 23.036], [0.758, 1.616, 23.418], [9.89, 1.615, 21.942], [2.052, 3.363, 23.04], [5.952, 10.215, 19.227], [7.731, 0.396, 18.446], [8.772, 6.867, 21.644], [6.002, 5.115, 23.407], [2.052, 6.864, 23.04], [6.049, 6.863, 21.448], [0.801, 6.867, 21.456], [4.938, 4.944, 19.827], [3.522, -0.133, 21.643], [2.089, 2.116, 15.703], [5.08, 0.167, 17.297], [2.057, -0.136, 23.041], [2.488, -0.027, 17.604], [3.532, 4.859, 18.333], [9.388, 0.855, 14.858], [10.25, 1.741, 19.87], [5.287, 1.641, 19.751], [0.755, 5.118, 23.408], [0.92, 7.612, 14.75], [8.445, 5.117, 23.459], [4.636, 5.114, 21.932], [8.527, 8.944, 18.164], [6.006, 1.617, 23.403], [3.847, 8.13, 15.822], [0.059, 2.487, 17.456], [5.984, 7.104, 19.298], [6.402, 8.415, 17.773], [8.775, -0.136, 21.65], [0.801, -0.137, 21.46], [6.05, -0.137, 21.45], [5.923, 9.202, 15.957], [9.886, 5.117, 21.935], [8.576, 5.065, 17.409], [2.97, 4.934, 16.338], [6.22, 4.611, 15.726], [2.155, 3.569, 12.244], [7.346, 5.692, 13.91], [6.199, 0.877, 11.747], [9.237, 7.031, 17.81], [7.23, 5.4, 18.929], [6.23, 7.3, 15.199], [9.844, 9.586, 12.438], [10.022, 10.147, 17.344], [9.489, 9.056, 14.633], [7.874, 9.467, 16.078], [9.924, 2.425, 13.782], [2.01, 5.364, 19.416], [0.876, -0.092, 19.217], [1.998, 8.857, 16.302], [4.65, 2.398, 15.471], [5.459, 1.617, 13.534], [8.428, 7.991, 11.475]]}, "run_times": ["melt and quench of 2 cells with the learned potential PET-MAD, 64 runs (164 atoms): 1,978 to 8,835 s each on 4 vCPUs (AMD EPYC, Intel Xeon).", "r²SCAN relaxation, 127 runs (164 atoms): 495 to 2,556 s each on 16 vCPUs (AMD EPYC, Intel Xeon).", "HSE06 single point, 4 runs (164 atoms): 1,406 to 2,789 s each on 16 vCPUs (Intel Xeon)."]}